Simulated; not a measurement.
{"material": "amorphous Nb₀.₈Ti₀.₂O₂.₄ on 4H-SiC", "family": "amorphous insulators on GaN and silicon carbide", "design": {"channel": "4H-SiC", "host": "Nb", "guest": "Ti", "share": 0.2, "nitrogen": 0}, "what": "one cell of amorphous Nb₀.₈Ti₀.₂O₂.₄", "formula": "Nb24Ti6O72", "method": "Quenched from the melt with the learned potential PET-MAD, which also gave the vibrations, and relaxed with its cell in r²SCAN (our DFT code). The gap with vibrations is from one snapshot, so its difference from the gap at rest is noisy. A gap is at Γ. It passes over one filled level for every 20 anions, and up to as many empty ones that are spread over fewer than ten atoms. Our DFT code is version 0.2.0, and VASP is version 6.6.1, in our patched build r10. PET-MAD gives forces in two ways, as the gradient of its energy and by a quicker direct prediction, which needn't agree with it. This cell was quenched with the gradient, and the glasses in the method's own check against measurements with the direct forces. The optical permittivity is from r²SCAN in VASP.", "check_against_measurements": {"summary": "Barriers for holes were compared with 18 photoemission values from three groups, mostly of simple oxides on GaN. A change of insulator within one group's values was 0.63 eV off, against 1.03 eV for predicting no change, but among the metal oxides alone it was hardly better than predicting no change. Barriers for electrons failed the same check (1.6 eV off, no better than no change), and oxynitrides, the interface's own dipole and the other properties are unchecked.", "properties": {"barrier for holes": {"bar": "missed, with an error in a change of 0.63 eV, where 0.5 was allowed and predicting no change gives 1.03", "least_change_taken_as_resolved": "0.65 eV"}}, "failed": {"barrier for electrons": "an error in a change of 1.63 eV, against a bar of 0.50 and 1.60 for predicting no change"}}, "known_limit": "Against 12 measured cases on GaN and SiC, ten of this method's conduction edges were within about 0.8 eV, as often high as low. MgO's was about 3 eV too low, and that of an oxide of Al and Ti 1.5 eV too high. So a change in the barrier for electrons between insulators was no better than predicting none.", "caveats": ["By our own rule, a cell is partly crystallised if its cations' strongest Bragg peak is over half a perfect crystal's. Glassy ones have 0.15 to 0.4 of it, and some lie between.", "The hybrid's gaps of these glasses can miss those of real films by about 2 eV either way. Silica's is 9.9 eV against a measured 8.9 (Afanas'ev and Stesmans, 2000), and MgO's barriers on GaN are 2.3 eV for holes and 0.1 for electrons, against a measured 1.2 and 2.8 (Supardan and colleagues, 2019)."], "quench_ps": 13.8, "partly_crystallised": false, "density_g_cm3": 3.327, "optical_permittivity_zz": 3.713, "gap_ev": {"r2scan": 3.423, "hse06": 4.432, "dielectric_dependent_pbe0": 5.368, "dielectric_dependent_pbe0_with_vibrations": 5.224}, "cations": {"Nb": {"anions_around": 5.042, "median_bond_angstrom": 1.916}, "Ti": {"anions_around": 4.833, "median_bond_angstrom": 1.859}}, "largest_force_left_ev_angstrom": 0.029, "structure_from_learned_potential": {"lattice_angstrom": [[12.252, 0.0, 0.0], [0.0, 12.252, 0.0], [0.0, 0.0, 12.252]], "sites_fractional": [["Nb", 0.8009, 0.267, 0.1887], ["O", 0.4064, 0.9062, 0.6401], ["Nb", 0.0744, 0.9339, 0.8137], ["O", 0.6094, 0.5218, 0.2174], ["Ti", 0.4143, 0.3163, 0.4757], ["O", 0.0595, 0.2145, 0.0674], ["O", 0.5726, 0.2365, 0.7815], ["Nb", 0.2288, 0.7144, 0.6279], ["O", 0.4567, 0.3858, 0.6186], ["O", 0.5402, 0.8579, 0.8207], ["O", 0.0048, 0.0239, 0.7212], ["Nb", 0.7555, 0.5108, 0.3057], ["O", 0.1592, 0.3962, 0.7131], ["O", 0.4008, 0.757, 0.162], ["O", 0.7045, 0.1517, 0.1593], ["Nb", 0.7366, 0.0366, 0.6378], ["Ti", 0.3069, 0.0942, 0.3211], ["Nb", 0.2779, 0.9285, 0.5218], ["Nb", 0.2946, 0.7498, 0.048], ["Nb", 0.0954, 0.2871, 0.9527], ["O", 0.2814, 0.0655, 0.6003], ["O", 0.5213, 0.2671, 0.1774], ["O", 0.6994, 0.5485, 0.4353], ["O", 0.5649, 0.9438, 0.1271], ["O", 0.7195, 0.9758, 0.7765], ["O", 0.4197, 0.9743, 0.423], ["O", 0.2224, 0.3759, 0.9862], ["O", 0.7103, 0.3493, 0.2839], ["O", 0.8665, 0.0153, 0.5692], ["Nb", 0.5453, 0.8097, 0.1798], ["O", 0.2237, 0.9805, 0.3883], ["O", 0.8812, 0.4723, 0.3925], ["Ti", 0.9977, 0.1034, 0.5773], ["Nb", 0.2444, 0.1315, 0.7369], ["O", 0.5278, 0.1232, 0.9985], ["O", 0.9459, 0.4378, 0.6172], ["O", 0.0357, 0.9586, 0.963], ["Nb", 0.9413, 0.6791, 0.707], ["Nb", 0.0217, 0.3263, 0.6844], ["O", 0.5993, 0.0661, 0.3167], ["Nb", 0.5032, 0.4151, 0.2239], ["O", 0.7268, 0.3952, 0.5857], ["O", 0.3001, 0.7597, 0.7538], ["Nb", 0.87, 0.4439, 0.0203], ["O", 0.2787, 0.3506, 0.5328], ["O", 0.1864, 0.1674, 0.2717], ["O", 0.6513, 0.6738, 0.8239], ["O", 0.5043, 0.5287, 0.9579], ["O", 0.1614, 0.8078, 0.0971], ["Nb", 0.4646, 0.1943, 0.8703], ["O", 0.3461, 0.4712, 0.8168], ["O", 0.3442, 0.2453, 0.7548], ["O", 0.1637, 0.874, 0.6075], ["O", 0.5525, 0.2529, 0.5126], ["O", 0.93, 0.2265, 0.5949], ["Ti", 0.0471, 0.1244, 0.2882], ["O", 0.0424, 0.0005, 0.2045], ["O", 0.9247, 0.5796, 0.8042], ["O", 0.3036, 0.7688, 0.504], ["Nb", 0.3504, 0.4573, 0.9671], ["Nb", 0.8092, 0.7228, 0.1023], ["O", 0.2863, 0.6092, 0.9983], ["O", 0.5844, 0.826, 0.3281], ["O", 0.2234, 0.9712, 0.7955], ["O", 0.9828, 0.295, 0.8249], ["O", 0.8556, 0.4406, 0.1722], ["O", 0.085, 0.6617, 0.6345], ["O", 0.3465, 0.8407, 0.9463], ["Nb", 0.5459, 0.1171, 0.1513], ["O", 0.7647, 0.8203, 0.9657], ["Nb", 0.5641, 0.9601, 0.4084], ["Nb", 0.7063, 0.8225, 0.8302], ["O", 0.2937, 0.569, 0.6154], ["Nb", 0.6115, 0.3171, 0.6373], ["O", 0.6357, 0.9645, 0.5453], ["Nb", 0.3979, 0.8934, 0.7865], ["O", 0.599, 0.4465, 0.7464], ["O", 0.8669, 0.6119, 0.0275], ["O", 0.1658, 0.1732, 0.8681], ["Ti", 0.8298, 0.4976, 0.5299], ["O", 0.7085, 0.1807, 0.6418], ["O", 0.4279, 0.3151, 0.9526], ["Ti", 0.0422, 0.902, 0.0993], ["O", 0.0328, 0.096, 0.4326], ["O", 0.6448, 0.7271, 0.108], ["O", 0.4045, 0.0773, 0.2057], ["O", 0.7986, 0.6514, 0.2374], ["O", 0.1204, 0.1892, 0.6511], ["O", 0.8202, 0.7877, 0.7384], ["O", 0.0341, 0.7928, 0.7943], ["Nb", 0.6209, 0.5295, 0.8645], ["O", 0.8273, 0.2926, 0.0368], ["O", 0.0117, 0.4284, 0.9835], ["Nb", 0.3055, 0.4277, 0.665], ["O", 0.7401, 0.4647, 0.9317], ["O", 0.3677, 0.193, 0.4053], ["O", 0.4003, 0.0556, 0.8174], ["O", 0.856, 0.6328, 0.5838], ["O", 0.4464, 0.4123, 0.3644], ["O", 0.3943, 0.4577, 0.1332], ["O", 0.9202, 0.8236, 0.1294], ["O", 0.9216, 0.2088, 0.2585]]}, "structure_after_r2scan": {"lattice_angstrom": [[12.209, 0.002, -0.316], [0.002, 12.192, 0.321], [-0.316, 0.321, 12.32]], "sites_fractional": [["Nb", 0.8176, 0.2484, 0.1869], ["O", 0.3944, 0.9164, 0.6408], ["Nb", 0.0683, 0.9389, 0.8184], ["O", 0.6284, 0.4943, 0.2049], ["Ti", 0.4189, 0.3248, 0.4754], ["O", 0.0554, 0.1963, 0.0484], ["O", 0.5739, 0.2218, 0.7883], ["Nb", 0.2205, 0.7207, 0.6211], ["O", 0.4612, 0.4072, 0.6169], ["O", 0.5323, 0.8578, 0.8231], ["O", 0.9835, 0.0291, 0.731], ["Nb", 0.7806, 0.4858, 0.3037], ["O", 0.158, 0.3916, 0.6925], ["O", 0.415, 0.7442, 0.1552], ["O", 0.7104, 0.1396, 0.1637], ["Nb", 0.7289, 0.0488, 0.648], ["Ti", 0.3138, 0.1081, 0.314], ["Nb", 0.2637, 0.9456, 0.519], ["Nb", 0.2972, 0.7411, 0.0465], ["Nb", 0.0954, 0.2785, 0.9413], ["O", 0.2808, 0.0809, 0.5918], ["O", 0.5334, 0.265, 0.1861], ["O", 0.7045, 0.5354, 0.4158], ["O", 0.5642, 0.9432, 0.1415], ["O", 0.7156, 0.9757, 0.7838], ["O", 0.4058, 0.9861, 0.4166], ["O", 0.223, 0.3712, 0.9801], ["O", 0.7475, 0.3251, 0.2926], ["O", 0.8484, 0.0236, 0.5704], ["Nb", 0.5535, 0.8055, 0.1966], ["O", 0.2089, 0.005, 0.3792], ["O", 0.8949, 0.4685, 0.4109], ["Ti", 0.985, 0.1038, 0.5774], ["Nb", 0.2455, 0.136, 0.7306], ["O", 0.5236, 0.1222, 0.0051], ["O", 0.9321, 0.4455, 0.6299], ["O", 0.0434, 0.9549, 0.9681], ["Nb", 0.933, 0.6888, 0.7039], ["Nb", 0.0171, 0.3266, 0.6736], ["O", 0.5979, 0.0638, 0.3256], ["Nb", 0.5069, 0.4107, 0.2221], ["O", 0.7119, 0.4123, 0.5943], ["O", 0.2926, 0.7609, 0.7476], ["Nb", 0.8784, 0.4447, 0.027], ["O", 0.2837, 0.3491, 0.5284], ["O", 0.1854, 0.1799, 0.2651], ["O", 0.6367, 0.6733, 0.7981], ["O", 0.4953, 0.5437, 0.9494], ["O", 0.1684, 0.7927, 0.1034], ["Nb", 0.4616, 0.1955, 0.8717], ["O", 0.3367, 0.4729, 0.8082], ["O", 0.3468, 0.2526, 0.7479], ["O", 0.1505, 0.8872, 0.5944], ["O", 0.5404, 0.2474, 0.5378], ["O", 0.9286, 0.237, 0.5735], ["Ti", 0.0695, 0.099, 0.3009], ["O", 0.0661, 0.984, 0.2077], ["O", 0.9173, 0.5863, 0.8019], ["O", 0.2938, 0.7862, 0.5025], ["Nb", 0.3468, 0.4567, 0.961], ["Nb", 0.8237, 0.7123, 0.1037], ["O", 0.2801, 0.6061, 0.991], ["O", 0.5749, 0.8275, 0.3481], ["O", 0.2142, 0.9741, 0.7823], ["O", 0.9847, 0.2828, 0.8124], ["O", 0.8862, 0.4241, 0.1783], ["O", 0.0745, 0.6741, 0.6329], ["O", 0.3345, 0.8397, 0.9419], ["Nb", 0.5503, 0.1141, 0.1558], ["O", 0.7588, 0.7907, 0.9608], ["Nb", 0.5525, 0.9622, 0.42], ["Nb", 0.6987, 0.8167, 0.824], ["O", 0.2813, 0.5753, 0.6049], ["Nb", 0.6097, 0.3232, 0.6527], ["O", 0.6165, 0.9846, 0.5602], ["Nb", 0.3891, 0.8957, 0.7864], ["O", 0.6024, 0.4295, 0.7733], ["O", 0.8993, 0.6106, 0.0365], ["O", 0.1775, 0.1731, 0.8629], ["Ti", 0.8195, 0.5082, 0.5317], ["O", 0.7202, 0.1958, 0.6589], ["O", 0.4348, 0.3213, 0.9452], ["Ti", 0.0524, 0.8915, 0.1043], ["O", 0.03, 0.0844, 0.4446], ["O", 0.6626, 0.7333, 0.1379], ["O", 0.4038, 0.0845, 0.2016], ["O", 0.8227, 0.6263, 0.2339], ["O", 0.1113, 0.1811, 0.6513], ["O", 0.8101, 0.7929, 0.7317], ["O", 0.0274, 0.7995, 0.7934], ["Nb", 0.6157, 0.5358, 0.8697], ["O", 0.8191, 0.2961, 0.0367], ["O", 0.0081, 0.4164, 0.971], ["Nb", 0.3076, 0.4313, 0.6572], ["O", 0.7354, 0.4968, 0.9618], ["O", 0.3777, 0.2112, 0.3881], ["O", 0.3929, 0.0574, 0.8189], ["O", 0.8441, 0.6437, 0.578], ["O", 0.462, 0.4213, 0.3643], ["O", 0.3976, 0.4555, 0.1234], ["O", 0.9233, 0.8217, 0.1348], ["O", 0.9409, 0.177, 0.2481]]}, "run_times": ["r²SCAN and HSE06 on the channel's crystal in our DFT code (8 atoms): 8 s on 16 vCPUs (Intel Xeon).", "melt and quench of the insulator on the channel with PET-MAD, 10 runs (265 atoms): 672 to 1,537 s each on 16 vCPUs (AMD EPYC, Intel Xeon).", "r²SCAN relaxation of the stack in our DFT code, 10 runs (361 atoms): 306 to 765 s each on 16 vCPUs (Intel Xeon).", "melt, quench and vibrations of the glass with PET-MAD, on its energy's gradient, 6 runs (102 atoms): 1,622 to 1,742 s each on 4 vCPUs (Intel Xeon).", "r²SCAN relaxation of the glass in our DFT code, 6 runs (102 atoms): 214 to 2,895 s each on 16 vCPUs (AMD EPYC, Intel Xeon).", "levels of the glass in our DFT code, once with HSE06 and twice with dielectric-dependent PBE0, 6 runs (102 atoms): 273 to 605 s each on 16 vCPUs (AMD EPYC, Intel Xeon)."]}